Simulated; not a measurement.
{"molecule": "FeCpH(CO)2", "what": "How dicarbonyl(cyclopentadienyl)hydridoiron ionises, takes up an electron and breaks into ions, in the gas", "formula": "C7H6FeO2", "ligands": {"Cp": "cyclopentadienyl", "CO": "carbonyl"}, "about": "Each species is calculated as one molecule in vacuum, in its lowest form found. Molecules are chosen to fill series, and some have never been made.", "series": ["The ions of MCpH(CO)2, in the gas", "The ions of FeCp(CO)2X, in the gas", "The ions of FeCpH(CO)ₙ, in the gas", "Ions by the loss of Cp from MCpH(CO)2, in the gas", "Ions by the loss of Cp from FeCp(CO)2X, in the gas", "Ions by the loss of Cp from FeCpH(CO)ₙ, in the gas", "Ions by the loss of H from MCpH(CO)2, in the gas", "Ions by the loss of X from FeCp(CO)2X, in the gas", "Ions by the loss of H from FeCpH(CO)ₙ, in the gas", "Ions by the loss of CO from MCpH(CO)2, in the gas", "Ions by the loss of CO from FeCp(CO)2X, in the gas"], "method": {"program": "PySCF 2.15.1, with density fitting. Our own code converges most of its orbitals, by direct minimisation, moves the atoms, and does some of its sums in a faster order.", "structures": "Relaxed in ωB97X-D3(BJ) and def2-TZVP (def2-SVP on C and H past 12 atoms), with core potentials beyond Kr, and with diffuse s and p functions for an anion. Differences of its forces gave the harmonic vibrations. Hirshfeld's charges and spins rest on spherical, spin-restricted Hartree–Fock atoms in their ground configurations, with fractional fillings.", "search": "A neutral's shapes, conformers and spins were searched with the learned potential OrbMol-v2, and then with DFT. Each ion was relaxed in its likely spins, first in def2-SVP, from the neutral's structure, from forms that the potential proposed and, with up to 8 atoms, from stretched and bent ones. It's the lowest form that any start reached, even if its bonds changed. Other isomers weren't searched for, and may lie lower.", "energies": "Differences of single points on those structures, with all electrons and scalar relativity (X2C), in x2c-TZVPPall with diffuse s, p and d functions (on H, x2c-TZVPall with a diffuse s). Each electronic state is the lowest found in ωB97X-D3(BJ), and the other methods start from it. Open shells are unrestricted, and so is a singlet where that was found to lower it. The main method is ωB97M-V, whose VV10 term is added after convergence, and B2GP-PLYP is a double hybrid. Each species has the spin that is lowest in ωB97M-V, unless all three other functionals put another lower. PBE0, and r²SCAN more so, tend to spread a hole or an extra electron too widely, which makes such ions too stable. An anion counts only if it holds its electron, in ωB97M-V and at its own structure, since the energy of one that doesn't depends on the basis.", "shared_terms": "Every method's value includes the same spin–orbit shift, from two-component X2C with Boettger's screening, in a split-valence basis, with 30% exact and 70% non-collinear Slater exchange, whose spin part is scaled where a transition metal's spin would otherwise change. In tests that scaling itself lowered a state by up to 0.14 eV (2% of an ionisation energy), and which states had it isn't recorded. The shift can also miss much of a degenerate level's lowering, which matters most in small radicals of heavy metals. Adiabatic values and thresholds are for 0 K, with the same unscaled zero-point energies. Vertical ones have none. An affinity is positive where the anion lies below the neutral.", "neutrals_whose_search_was_refined_in_PBE0-D3(BJ)_in_dft": ["FeCpH(CO)2", "FeH(CO)2", "Cp", "FeCp(CO)2", "FeCpH(CO)", "CO"]}, "checks_against_measurements": ["On 24 measured vertical ionisation energies of transition metals' compounds (d⁰ and d¹⁰ halides and oxides, metallocenes and two carbonyls), ωB97M-V is off by a mean of 0.22 eV (2.3%), which passes the limit of 5% that was set beforehand, as do its trends. It had no case like this one, so this counts as unchecked.", "On 23 measured adiabatic ionisation energies of transition metals' compounds (small oxides, carbonyls, Cp compounds and three monofluorides), ωB97M-V is off by a mean of 0.22 eV (2.9%), which passes the limit of 5% that was set beforehand, as do its trends. It had no case like this one, so this counts as unchecked.", "On 36 measured adiabatic electron affinities of transition metals' compounds (mostly oxides and carbonyls, with only two halides), ωB97M-V is off by a mean of 0.20 eV (9.8%), which passes the limit of 12% that was set beforehand, as do its trends. It had no case like this one, so this counts as unchecked.", "On 14 measured vertical detachment energies (two thirds of them of metal halides' closed-shell anions), ωB97M-V is off by a mean of 0.13 eV (2.7%), but that is too few to judge. It gave no value for 1 more. Its mean signed error is -2.0%, and its largest is 0.22 eV. Its differences between related molecules are 17% off, and 5 of the 5 that are clearly not zero have the right sign. The other methods' mean errors are PBE0-D3(BJ) 11.1% on 14, r²SCAN-D4 15.0% on 14, B2GP-PLYP-D3(BJ) 5.4% on 14, CCSD(T) 1.2% on 14.", "On 16 measured thresholds of dissociative ionisation (of halomethanes, three hydrides and three carbonyls), ωB97M-V is off by a mean of 0.25 eV (2.1%), which passes the limit of 3% that was set beforehand, as do its trends. It had no case like this one, so this counts as unchecked.", "Vertical affinities and the other thresholds have no check of their own."], "check_of_the_search": "120 of these molecules, of up to 25 atoms, were drawn at random and calculated again from other starts, with twice the search. Of 63 main-group ones, 59 kept their ionisation energies and adiabatic affinity within 0.05 eV (about 0.5% of an ionisation energy), and in 1 a value changed by over 0.2 eV or only one search found the ion. Of 57 with a transition metal, 54 kept their ionisation energies and adiabatic affinity within 0.05 eV (about 0.5% of an ionisation energy), and in none a value changed by over 0.2 eV or only one search found the ion.", "check_in_a_second_code": "Psi4 1.11 repeated ωB97M-V's single points for 56 small molecules drawn at random, from its own first guess and with no search for the electronic state. Of 99 adiabatic ionisation energies and affinities, 88 agree within 0.02 eV (about 0.2% of an ionisation energy, or 1% of an affinity), and 9 differ by over 0.1 eV. In 8 of those Psi4's total energies are the higher, as they would be if it stopped in a higher state. The median difference is 0.3 meV. ", "doubts": ["Some of these results are doubtful; see the notes after them."], "ionisation": {"vertical_ionisation_energy": {"eV": {"ωB97M-V": 7.86, "PBE0-D3(BJ)": 7.84, "r²SCAN-D4": 8.01, "B2GP-PLYP-D3(BJ)": 8.32}, "agreement": "They agree on its sign, and span 0.48 eV (6% of ωB97M-V's).", "of_which_eV": {"spin–orbit": 0.0}}, "adiabatic_ionisation_energy": {"eV": {"ωB97M-V": 7.39, "PBE0-D3(BJ)": 7.45, "r²SCAN-D4": 7.69, "B2GP-PLYP-D3(BJ)": 8.08}, "agreement": "They agree on its sign, and span 0.69 eV (9% of ωB97M-V's).", "of_which_eV": {"zero-point": -0.02, "spin–orbit": 0.0}}, "the_ion's_relaxation_from_the_neutral's_structure_in_ωB97M-V_eV": -0.46, "the_orbital_that_is_emptied_in_ωB97M-V": {"percent_on": {"Fe 3d": 76, "C 2p": 14, "O 2p": 8}, "rms_radius_Å": 1.3, "without_that_electron_it_is_a": "doublet"}}, "attachment": {"adiabatic_electron_affinity": {"eV": {"ωB97M-V": 0.13, "PBE0-D3(BJ)": 0.22, "r²SCAN-D4": 0.34, "B2GP-PLYP-D3(BJ)": -0.48}, "agreement": "They disagree on its sign, and span 0.82 eV (631% of ωB97M-V's).", "of_which_eV": {"zero-point": 0.18, "spin–orbit": 0.0}}, "anion's_vertical_detachment_energy": {"eV": {"ωB97M-V": 0.66, "PBE0-D3(BJ)": 0.8, "r²SCAN-D4": 0.84, "B2GP-PLYP-D3(BJ)": 0.48}, "agreement": "They agree on its sign, and span 0.36 eV (55% of ωB97M-V's).", "of_which_eV": {"spin–orbit": 0.0}}, "the_extra_electron's_orbital_in_the_relaxed_anion_in_ωB97M-V": {"percent_on": {"Fe 3d": 56, "C 2p": 24, "C 2s": 12, "beyond the free atoms' filled and partly filled shells": 5}, "rms_radius_Å": 1.7, "without_that_electron_it_is_a": "singlet"}, "notes": ["At the neutral's structure, FeCpH(CO)2⁻ isn't bound in these calculations, so no vertical affinity is given.", "With its dipole of 2.5 D in ωB97M-V, the neutral may hold an electron very weakly at its own structure, farther out than these bases reach."]}, "breaking": {"a_threshold_is": "The least energy that an electron has to bring, for two parts at rest in their lowest forms. An ion can appear later than that, since no barrier or rate of breaking is calculated, and attachment happens only at the molecule's resonances, which aren't calculated either. A negative threshold means that the step gives out energy. To break a bond into neutrals or an ion pair, an electron usually has to excite the molecule first, which can take several eV more than the energy given. Only the breaks that are listed were calculated, and another, such as one within a ligand or the loss of H2 or HX, may need less.", "breaks": [{"parts": [{"species": "FeH(CO)2", "name": "dicarbonylhydridoiron", "spins": {"FeH(CO)2": "quartet", "FeH(CO)2⁺": "triplet", "FeH(CO)2⁻": "triplet"}, "in_ωB97M-V_eV": {"adiabatic ionisation energy": 7.32, "adiabatic electron affinity": 1.48}}, {"species": "Cp", "name": "cyclopentadienyl radical", "spins": {"Cp": "doublet", "Cp⁺": "triplet", "Cp⁻": "singlet"}, "in_ωB97M-V_eV": {"adiabatic ionisation energy": 8.32, "adiabatic electron affinity": 1.78}}], "thresholds": [{"bond dissociation energy at 0 K": "FeCpH(CO)2 → FeH(CO)2 + Cp", "eV": {"ωB97M-V": 3.95, "PBE0-D3(BJ)": 3.91, "r²SCAN-D4": 4.62, "B2GP-PLYP-D3(BJ)": 5.44}, "agreement": "They agree on its sign, and span 1.53 eV (39% of ωB97M-V's).", "of_which_eV": {"zero-point": -0.38, "spin–orbit": 0.0}}, {"dissociative ionisation": "e⁻ + FeCpH(CO)2 → FeH(CO)2⁺ + Cp + 2 e⁻", "eV": {"ωB97M-V": 11.27, "PBE0-D3(BJ)": 11.37, "r²SCAN-D4": 12.16, "B2GP-PLYP-D3(BJ)": 12.62}, "agreement": "They agree on its sign, and span 1.35 eV (12% of ωB97M-V's).", "of_which_eV": {"zero-point": -0.33, "spin–orbit": 0.0}, "dissociation_energy_of_FeCpH(CO)2⁺_into_these_in_ωB97M-V_eV": 3.88}, {"dissociative ionisation": "e⁻ + FeCpH(CO)2 → FeH(CO)2 + Cp⁺ + 2 e⁻", "eV": {"ωB97M-V": 12.27, "PBE0-D3(BJ)": 12.16, "r²SCAN-D4": 12.82, "B2GP-PLYP-D3(BJ)": 13.63}, "agreement": "They agree on its sign, and span 1.47 eV (12% of ωB97M-V's).", "of_which_eV": {"zero-point": -0.3, "spin–orbit": 0.0}, "dissociation_energy_of_FeCpH(CO)2⁺_into_these_in_ωB97M-V_eV": 4.88}, {"dissociative attachment": "e⁻ + FeCpH(CO)2 → FeH(CO)2⁻ + Cp", "eV": {"ωB97M-V": 2.47, "PBE0-D3(BJ)": 2.21, "r²SCAN-D4": 2.43, "B2GP-PLYP-D3(BJ)": 3.84}, "agreement": "They agree on its sign, and span 1.63 eV (66% of ωB97M-V's).", "of_which_eV": {"zero-point": -0.38, "spin–orbit": 0.0}, "dissociation_energy_of_FeCpH(CO)2⁻_into_these_in_ωB97M-V_eV": 2.59}, {"dissociative attachment": "e⁻ + FeCpH(CO)2 → FeH(CO)2 + Cp⁻", "eV": {"ωB97M-V": 2.17, "PBE0-D3(BJ)": 2.18, "r²SCAN-D4": 2.93, "B2GP-PLYP-D3(BJ)": 3.61}, "agreement": "They agree on its sign, and span 1.44 eV (66% of ωB97M-V's).", "of_which_eV": {"zero-point": -0.38, "spin–orbit": 0.0}, "dissociation_energy_of_FeCpH(CO)2⁻_into_these_in_ωB97M-V_eV": 2.3}, {"ion pair": "e⁻ + FeCpH(CO)2 → FeH(CO)2⁺ + Cp⁻ + e⁻", "eV": {"ωB97M-V": 9.49, "PBE0-D3(BJ)": 9.64, "r²SCAN-D4": 10.47, "B2GP-PLYP-D3(BJ)": 10.78}, "agreement": "They agree on its sign, and span 1.29 eV (14% of ωB97M-V's).", "of_which_eV": {"zero-point": -0.33, "spin–orbit": 0.0}}]}, {"parts": [{"species": "FeCp(CO)2", "name": "dicarbonyl(cyclopentadienyl)iron", "spins": {"FeCp(CO)2": "doublet", "FeCp(CO)2⁺": "triplet", "FeCp(CO)2⁻": "singlet"}, "in_ωB97M-V_eV": {"adiabatic ionisation energy": 6.82, "adiabatic electron affinity": 1.02}}, {"species": "H", "name": "hydrogen atom", "spins": {"H": "doublet", "H⁺": "singlet", "H⁻": "singlet"}, "in_ωB97M-V_eV": {"adiabatic ionisation energy": 13.45, "adiabatic electron affinity": 0.76}}], "thresholds": [{"bond dissociation energy at 0 K": "FeCpH(CO)2 → FeCp(CO)2 + H", "eV": {"ωB97M-V": 2.61, "PBE0-D3(BJ)": 2.47, "r²SCAN-D4": 2.69, "B2GP-PLYP-D3(BJ)": 3.05}, "agreement": "They agree on its sign, and span 0.58 eV (22% of ωB97M-V's).", "of_which_eV": {"zero-point": -0.25, "spin–orbit": 0.0}}, {"dissociative ionisation": "e⁻ + FeCpH(CO)2 → FeCp(CO)2⁺ + H + 2 e⁻", "eV": {"ωB97M-V": 9.43, "PBE0-D3(BJ)": 9.47, "r²SCAN-D4": 10.09, "B2GP-PLYP-D3(BJ)": 10.56}, "agreement": "They agree on its sign, and span 1.13 eV (12% of ωB97M-V's).", "of_which_eV": {"zero-point": -0.27, "spin–orbit": 0.0}, "dissociation_energy_of_FeCpH(CO)2⁺_into_these_in_ωB97M-V_eV": 2.04}, {"dissociative ionisation": "e⁻ + FeCpH(CO)2 → FeCp(CO)2 + H⁺ + 2 e⁻", "eV": {"ωB97M-V": 16.06, "PBE0-D3(BJ)": 16.11, "r²SCAN-D4": 16.3, "B2GP-PLYP-D3(BJ)": 16.63}, "agreement": "They agree on its sign, and span 0.57 eV (4% of ωB97M-V's).", "of_which_eV": {"zero-point": -0.25, "spin–orbit": 0.0}, "dissociation_energy_of_FeCpH(CO)2⁺_into_these_in_ωB97M-V_eV": 8.67}, {"dissociative attachment": "e⁻ + FeCpH(CO)2 → FeCp(CO)2⁻ + H", "eV": {"ωB97M-V": 1.58, "PBE0-D3(BJ)": 1.35, "r²SCAN-D4": 1.29, "B2GP-PLYP-D3(BJ)": 0.32}, "agreement": "They agree on its sign, and span 1.26 eV (80% of ωB97M-V's).", "of_which_eV": {"zero-point": -0.29, "spin–orbit": 0.0}, "dissociation_energy_of_FeCpH(CO)2⁻_into_these_in_ωB97M-V_eV": 1.71}, {"dissociative attachment": "e⁻ + FeCpH(CO)2 → FeCp(CO)2 + H⁻", "eV": {"ωB97M-V": 1.84, "PBE0-D3(BJ)": 1.89, "r²SCAN-D4": 2.01, "B2GP-PLYP-D3(BJ)": 2.54}, "agreement": "They agree on its sign, and span 0.70 eV (38% of ωB97M-V's).", "of_which_eV": {"zero-point": -0.25, "spin–orbit": 0.0}, "dissociation_energy_of_FeCpH(CO)2⁻_into_these_in_ωB97M-V_eV": 1.97}, {"ion pair": "e⁻ + FeCpH(CO)2 → FeCp(CO)2⁺ + H⁻ + e⁻", "eV": {"ωB97M-V": 8.66, "PBE0-D3(BJ)": 8.89, "r²SCAN-D4": 9.42, "B2GP-PLYP-D3(BJ)": 10.06}, "agreement": "They agree on its sign, and span 1.40 eV (16% of ωB97M-V's).", "of_which_eV": {"zero-point": -0.27, "spin–orbit": 0.0}}]}, {"parts": [{"species": "FeCpH(CO)", "name": "carbonyl(cyclopentadienyl)hydridoiron", "spins": {"FeCpH(CO)": "triplet", "FeCpH(CO)⁺": "quartet", "FeCpH(CO)⁻": "doublet"}, "in_ωB97M-V_eV": {"adiabatic ionisation energy, to FeCpH(CO)⁺ (rearranged)": 6.9, "adiabatic electron affinity": 0.99}, "notes": ["FeCpH(CO)⁺ has 1 stretched or broken Fe–H bond (2.53 Å) and 1 new C–H contact at a bonding distance (1.11 Å).", "In the search's def2-SVP, the lowest form with the neutral's bonds is a doublet 1.0 eV higher, which may not be a minimum."]}, {"species": "CO", "name": "carbon monoxide", "spins": {"CO": "singlet", "CO⁺": "doublet"}, "in_ωB97M-V_eV": {"adiabatic ionisation energy": 14.21}, "notes": ["No form of CO⁻ was found that holds its electron and lies less than 1 eV above CO, in ωB97X-D3(BJ) and without zero-point energy."]}], "thresholds": [{"bond dissociation energy at 0 K": "FeCpH(CO)2 → FeCpH(CO) + CO", "eV": {"ωB97M-V": 1.48, "PBE0-D3(BJ)": 1.71, "r²SCAN-D4": 2.27, "B2GP-PLYP-D3(BJ)": 2.7}, "agreement": "They agree on its sign, and span 1.22 eV (82% of ωB97M-V's).", "of_which_eV": {"zero-point": -0.19, "spin–orbit": 0.0}}, {"dissociative ionisation": "e⁻ + FeCpH(CO)2 → FeCpH(CO)⁺ (rearranged) + CO + 2 e⁻", "eV": {"ωB97M-V": 8.38, "PBE0-D3(BJ)": 8.58, "r²SCAN-D4": 9.63, "B2GP-PLYP-D3(BJ)": 9.61}, "agreement": "They agree on its sign, and span 1.25 eV (15% of ωB97M-V's).", "of_which_eV": {"zero-point": -0.11, "spin–orbit": 0.0}, "dissociation_energy_of_FeCpH(CO)2⁺_into_these_in_ωB97M-V_eV": 0.99}, {"dissociative ionisation": "e⁻ + FeCpH(CO)2 → FeCpH(CO) + CO⁺ + 2 e⁻", "eV": {"ωB97M-V": 15.69, "PBE0-D3(BJ)": 15.69, "r²SCAN-D4": 16.11, "B2GP-PLYP-D3(BJ)": 16.72}, "agreement": "They agree on its sign, and span 1.03 eV (7% of ωB97M-V's).", "of_which_eV": {"zero-point": -0.19, "spin–orbit": 0.0}, "dissociation_energy_of_FeCpH(CO)2⁺_into_these_in_ωB97M-V_eV": 8.31}, {"dissociative attachment": "e⁻ + FeCpH(CO)2 → FeCpH(CO)⁻ + CO", "eV": {"ωB97M-V": 0.49, "PBE0-D3(BJ)": 0.71, "r²SCAN-D4": 0.94, "B2GP-PLYP-D3(BJ)": 1.09}, "agreement": "They agree on its sign, and span 0.60 eV (122% of ωB97M-V's).", "of_which_eV": {"zero-point": -0.24, "spin–orbit": 0.0}, "dissociation_energy_of_FeCpH(CO)2⁻_into_these_in_ωB97M-V_eV": 0.62}, {"ion pair": "e⁻ + FeCpH(CO)2 → FeCpH(CO)⁻ + CO⁺ + e⁻", "eV": {"ωB97M-V": 14.71, "PBE0-D3(BJ)": 14.69, "r²SCAN-D4": 14.77, "B2GP-PLYP-D3(BJ)": 15.12}, "agreement": "They agree on its sign, and span 0.43 eV (3% of ωB97M-V's).", "of_which_eV": {"zero-point": -0.24, "spin–orbit": 0.0}}]}], "notes": ["In ωB97M-V the lowest dissociative ionisation here is e⁻ + FeCpH(CO)2 → FeCpH(CO)⁺ (rearranged) + CO + 2 e⁻, at 8.38 eV. It's the lowest in the other methods too.", "Of the thresholds given, the lowest whose ion keeps its own bonds is e⁻ + FeCpH(CO)2 → FeCp(CO)2⁺ + H + 2 e⁻, at 9.43 eV.", "In ωB97M-V the lowest dissociative attachment here is e⁻ + FeCpH(CO)2 → FeCpH(CO)⁻ + CO, at 0.49 eV. Another is lower in B2GP-PLYP-D3(BJ)."]}, "structures": [{"species": "FeCpH(CO)2", "spin": "singlet", "in_ωB97X-D3(BJ)": {"parts": [{"part": "Fe", "count": 1, "Hirshfeld_charge_e": 0.0}, {"part": "Cp", "count": 1, "distances_Å": {"Fe–C": [2.084, 2.085, 2.092, 2.099, 2.1]}, "Hirshfeld_charge_e": 0.09}, {"part": "H", "count": 1, "distances_Å": {"Fe–H": 1.485}, "Hirshfeld_charge_e": -0.06}, {"part": "CO", "count": 2, "distances_Å": {"Fe–C": 1.764}, "Hirshfeld_charge_e": -0.02}], "angles_degrees": {"C–Fe–C": [95], "C–Fe–Cp": [129], "C–Fe–H": [83, 84], "Cp–Fe–H": [121]}, "zero_point_energy_eV": 3.043, "atoms_Å": "Fe 0.000 0.000 0.000; C 1.052 -1.218 1.349; C -0.309 -1.602 1.320; C -0.635 -1.985 -0.026; C 0.540 -1.850 -0.815; C 1.581 -1.360 0.020; H 1.599 -0.859 2.220; H -0.996 -1.592 2.166; H -1.606 -2.332 -0.377; H 0.618 -2.047 -1.882; H 2.602 -1.141 -0.290; H -0.126 0.451 -1.409; C 0.942 1.481 0.179; O 1.578 2.428 0.262; C -1.569 0.782 0.187; O -2.602 1.265 0.283"}}, {"species": "FeCpH(CO)2⁺", "spin": "doublet", "⟨S²⟩_in_ωB97M-V": 0.77, "spins_relaxed": ["doublet", "quartet"], "electronic_energies_of_other_low_spins_over_this_one_eV": {"quartet": {"ωB97M-V": 0.16, "PBE0-D3(BJ)": 0.2, "r²SCAN-D4": 0.81, "B2GP-PLYP-D3(BJ)": 0.6}}, "starts_relaxed": {"by the learned potential": 34, "by DFT": 4}, "in_ωB97X-D3(BJ)": {"parts": [{"part": "Fe", "count": 1, "Hirshfeld_charge_e": 0.15, "Hirshfeld_spin": 0.94}, {"part": "Cp", "count": 1, "distances_Å": {"Fe–C": [2.089, 2.09, 2.091, 2.091, 2.116]}, "Hirshfeld_charge_e": 0.46, "Hirshfeld_spin": 0.02}, {"part": "H", "count": 1, "distances_Å": {"Fe–H": 1.485}, "Hirshfeld_charge_e": 0.02, "Hirshfeld_spin": -0.02}, {"part": "CO", "count": 2, "distances_Å": {"Fe–C": 1.861}, "Hirshfeld_charge_e": 0.18, "Hirshfeld_spin": 0.03}], "angles_degrees": {"C–Fe–C": [103], "C–Fe–Cp": [129], "C–Fe–H": [78], "Cp–Fe–H": [111]}, "zero_point_energy_eV": 3.027, "atoms_Å": "Fe 0.000 0.000 0.000; C 1.091 -1.337 1.182; C -0.275 -1.720 1.158; C -0.635 -1.980 -0.205; C 0.517 -1.780 -1.020; C 1.578 -1.359 -0.166; H 1.670 -1.056 2.062; H -0.944 -1.789 2.016; H -1.619 -2.292 -0.558; H 0.575 -1.919 -2.099; H 2.591 -1.110 -0.484; H -0.073 0.361 -1.439; C 1.090 1.507 -0.069; O 1.773 2.397 -0.169; C -1.711 0.719 -0.127; O -2.753 1.124 -0.263"}}, {"species": "FeCpH(CO)2⁻", "spin": "doublet", "⟨S²⟩_in_ωB97M-V": 0.79, "spins_relaxed": ["doublet", "quartet"], "electronic_energies_of_other_low_spins_over_this_one_eV": {"quartet": {"ωB97M-V": 0.56, "PBE0-D3(BJ)": 0.54, "r²SCAN-D4": 1.1, "B2GP-PLYP-D3(BJ)": 1.53}}, "starts_relaxed": {"by the learned potential": 30, "by DFT": 3}, "in_ωB97X-D3(BJ)": {"parts": [{"part": "Fe", "count": 1, "Hirshfeld_charge_e": -0.06, "Hirshfeld_spin": 0.86}, {"part": "Cp", "count": 1, "distances_Å": {"Fe–C": [2.268, 2.269, 2.3, 2.317, 2.35]}, "Hirshfeld_charge_e": -0.39, "Hirshfeld_spin": 0.14}, {"part": "H", "count": 1, "distances_Å": {"Fe–H": 1.509}, "Hirshfeld_charge_e": -0.1, "Hirshfeld_spin": -0.03}, {"part": "CO", "count": 1, "distances_Å": {"Fe–C": 1.768}, "Hirshfeld_charge_e": -0.23, "Hirshfeld_spin": -0.01}, {"part": "CO", "count": 1, "distances_Å": {"Fe–C": 1.794}, "Hirshfeld_charge_e": -0.23, "Hirshfeld_spin": 0.04}], "angles_degrees": {"C–Fe–C": [99], "C–Fe–Cp": [126, 127], "C–Fe–H": [84, 85], "Cp–Fe–H": [123]}, "zero_point_energy_eV": 2.863, "atoms_Å": "Fe 0.000 0.000 0.000; C -0.349 -0.215 2.281; C -0.809 -1.416 1.692; C 0.296 -2.010 1.011; C 1.458 -1.238 1.277; C 1.048 -0.091 2.010; H -0.958 0.509 2.825; H -1.841 -1.768 1.668; H 0.264 -2.935 0.434; H 2.460 -1.431 0.891; H 1.693 0.724 2.343; H -0.189 -0.678 -1.335; C 1.152 1.004 -0.890; O 1.840 1.686 -1.538; C -1.509 0.875 -0.416; O -2.382 1.496 -0.877"}}], "notes_on_the_results": {"doubts": ["The double hybrid lies 1.37 eV outside the other functionals' range for e⁻ + FeCpH(CO)2 → FeH(CO)2⁻ + Cp (and over 0.6 eV for the adiabatic electron affinity and 6 more thresholds). Either side may be wrong, as where one determinant describes a species badly.", "In the reference determinant of B2GP-PLYP-D3(BJ), FeCpH(CO)2⁻ is a mixture of spins (⟨S²⟩ is 1.22, against 0.75 for a pure doublet), which makes B2GP-PLYP-D3(BJ) less sure.", "The methods disagree on the spin of FeH(CO)2: the doublet is lower in r²SCAN-D4 and B2GP-PLYP-D3(BJ), by up to 0.33 eV. The relaxed FeH(CO)2 is taken as the quartet in every method.", "In the reference determinant of B2GP-PLYP-D3(BJ), FeH(CO)2 is a mixture of spins (⟨S²⟩ is 4.09, against 3.75 for a pure quartet), which makes B2GP-PLYP-D3(BJ) less sure.", "The quintet of FeH(CO)2⁺ lies too close to its triplet to be sure of its spin.", "In the reference determinant of B2GP-PLYP-D3(BJ), FeH(CO)2⁺ is a mixture of spins (⟨S²⟩ is 2.18, against 2.00 for a pure triplet), which makes B2GP-PLYP-D3(BJ) less sure.", "FeH(CO)2⁺ keeps 1 imaginary mode, of up to 329i cm⁻¹, which pushing the atoms that way didn't remove.", "In ωB97M-V, FeH(CO)2⁻ is a mixture of spins (⟨S²⟩ is 2.54, against 2.00 for a pure triplet), and no energy is corrected for that.", "In the reference determinant of B2GP-PLYP-D3(BJ), FeCp(CO)2 is a mixture of spins (⟨S²⟩ is 1.00, against 0.75 for a pure doublet), which makes B2GP-PLYP-D3(BJ) less sure.", "In the reference determinant of B2GP-PLYP-D3(BJ), FeCpH(CO)⁻ is a mixture of spins (⟨S²⟩ is 0.97, against 0.75 for a pure doublet), which makes B2GP-PLYP-D3(BJ) less sure."]}, "run_times": ["ωB97X-D3(BJ) relaxations of a neutral species, with its vibrations, and its single points in four functionals and with spin–orbit coupling, and its ions at that structure, its Hartree–Fock orbitals and its dipole in small fields, in PySCF, 3 runs (14 to 16 atoms): 1,588 to 2,605 s each on 8 vCPUs (AMD EPYC).", "search over the ions' shapes, conformers and spins, with the learned potential OrbMol-v2, 5 runs (6 to 16 atoms): 28 to 206 s each on 4 vCPUs (AMD EPYC).", "ωB97X-D3(BJ) relaxations of a cation, with its vibrations, and its single points in four functionals and with spin–orbit coupling, in PySCF, 3 runs (14 to 16 atoms): 1,691 to 4,004 s each on 8 vCPUs (AMD EPYC).", "ωB97X-D3(BJ) relaxations of an anion, with its vibrations, and its single points in four functionals and with spin–orbit coupling, in PySCF, 3 runs (14 to 16 atoms): 2,581 to 3,012 s each on 8 vCPUs (AMD EPYC).", "ωB97X-D3(BJ) relaxations of a neutral species, with its vibrations, and its single points in four functionals and with spin–orbit coupling, and its ions at that structure, its Hartree–Fock orbitals and its dipole in small fields, in PySCF, 4 runs (1 to 10 atoms): 6 to 904 s each on 4 vCPUs (AMD EPYC).", "ωB97X-D3(BJ) relaxations of a cation, with its vibrations, and its single points in four functionals and with spin–orbit coupling, in PySCF, 4 runs (1 to 10 atoms): 4 to 1,118 s each on 4 vCPUs (AMD EPYC, Intel Xeon).", "ωB97X-D3(BJ) relaxations of an anion, with its vibrations, and its single points in four functionals and with spin–orbit coupling, in PySCF, 3 runs (1 to 10 atoms): 4 to 1,570 s each on 4 vCPUs (AMD EPYC).", "ωB97X-D3(BJ) relaxations of an anion, in PySCF (2 atoms): 14 s on 4 vCPUs (AMD EPYC)."]}